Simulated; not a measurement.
{"fragment": "AlH(N(CH3)3)", "formula": "AlC3H10N", "face": "Ru(0001)", "about": "Part of a network of reactions for the thermal atomic layer deposition of Ru on itself. The slab was cut from the crystal at rev-vdW-DF2's lattice (a = 2.711, c = 4.276 Å), and is 6.4 Å thick, with its lowest 50% of atoms held. In rev-vdW-DF2's tests of this slab with Cl, CO and an adatom, a finer k-mesh than the energies' moved an energy of adsorption by up to 0.01 eV (0.5%), a wider cell (where the site was the same) by 0.01 eV (0.6%), and more held layers by 0.07 eV (3.3%), where the percentages are of those energies' mean size.", "method": "Plane-wave PAW DFT. rev-vdW-DF2 made the structures and vibrations, from starts that learned potentials proposed, and r²SCAN+rVV10, optB88-vdW and RPBE are single points on those structures. optB88-vdW is close kin to rev-vdW-DF2, so their agreement shows little, and RPBE has no dispersion, so it binds large fragments too weakly. A star marks what is adsorbed. Each fragment is alone in its cell on a clean face, where a film that grows is crowded and rough. Energies are electronic, with no zero-point energy unless they say so. The slab is Ru64, with its lowest 32 atoms held, in a cell of 1.02 nm² by 25 Å, with a dipole correction. Its k-mesh is 2×2 shifted for structures and 3×3 shifted for energies, which are extrapolated from a Gaussian smearing of 0.2 eV. Each energy had a search for lower electronic states. rev-vdW-DF2's also tested for a magnet, and the other methods have spin only where it found one. Free molecules and solids were relaxed in rev-vdW-DF2 too, in cells and meshes of their own, and each method has one cutoff for them and the slab. Atoms count as bonded within 1.22 times the sum of their covalent radii plus 0.1 Å, and hollows of different stacking aren't told apart. Wavenumbers are with the slab held still, so by the reduced mass the stretch of a bond to one of its atoms is too low, by up to about half where that atom is much the lighter.", "search": "The learned potential PET-MAD relaxed 112 starts, which were made by docking it at random sites. It then tried 96 changes to the lowest. Another learned potential relaxed 144 more starts. DFT relaxed 3 of the proposed structures.", "known_errors": ["Against 9 binding energies of H, O and small molecules on Ru, Rh and Ir, derived from measurements, the mean absolute error was 0.33 eV (29% of the mean size) in rev-vdW-DF2, 0.49 (43%) in r²SCAN+rVV10, 0.33 (29%) in optB88-vdW and 0.29 (25%) in RPBE. In rev-vdW-DF2, all of them were too strong. RPBE's error is mostly that of NH₃ and two alkanes, which it binds too weakly or not at all. In rev-vdW-DF2, 7 differences between them of over 0.2 eV (0.61 on average) were 25% off, and 100% had the right sign. So rev-vdW-DF2 missed our pass mark (0.2 eV and 25%, with differences under 50% off and 85% right in sign). Trends between faces are barely tested. No measured case had a halogen, a precursor or a large ligand, or was on Mo or a compound.", "In all 26 whole reactions that were checked against tabulated enthalpies (of metal halides, carbonyls and RuO₄), all four methods put the way from the gaseous precursor to the film too far uphill, by a mean 1.6 to 1.9 eV a molecule (47% to 57% of the mean size). Their spread doesn't show this error, and how it's shared among the steps is unknown.", "A random 75 early fragments were searched again, about three times as hard and from another seed. In rev-vdW-DF2 that found a state over 0.1 eV lower (3% of a mean formation energy) in 6 of them, by at most 0.8 eV. The larger ones among them had had about 50 to 65 starts on PET-MAD, where later ones have 112."], "first_starts_that_became_something_else_on_PET-MAD": {"Al(N(CH3)3)* + H*": 15}, "formation_energy_eV": {"reaction": "Al(solid) + 3 CH4(g) + NH3(g) → AlH(N(CH3)3)* + 2.5 H2(g)", "rev-vdW-DF2": -0.37, "r²SCAN+rVV10": -0.39, "optB88-vdW": -0.45, "RPBE": 1.23, "range": "1.68 eV, 275% of their mean size (0.08 eV without RPBE)", "signs": "differ, but only by RPBE's"}, "in_rev-vdW-DF2": {"bonded": "Al to 3 Ru; H to 1 Ru", "bonds_to_the_slab_Å": {"Al1–Ru(s)": [2.44, 2.45, 2.45], "H15–Ru(s)": [1.71]}, "own_bonds_Å": {"Al1–N6": 2.01, "C2–N6": 1.49, "N6–C7": 1.49, "N6–C11": 1.49, "Al1–H15": 1.9}, "bader_charge_e": 1.33, "bader_charges_e": {"Al1": 1.79, "C2": 0.28, "N6": -1.16, "C7": 0.28, "C11": 0.27}, "work_function_eV": {"clean": 5.3, "with_it": 3.05}, "d_band_centre_of_the_bonded_atoms_when_clean_eV": -1.46, "largest_move_of_a_slab_atom_Å": 0.11, "wavenumbers_cm-1": "40 44 51 138 143 154 228 233 258 275 283 402 406 409 410 539 767 795 978 979 1038 1083 1083 1222 1227 1228 1393 1394 1424 1432 1433 1434 1452 1453 1463 1630 2929 2930 2934 3013 3014 3015 3037 3040 3042", "structure_Å": "Al1 0.00 0.00 1.83; C2 -1.19 0.63 4.36; H3 -1.20 0.60 5.46; H4 -1.20 1.67 4.02; H5 -2.08 0.12 3.96; N6 0.03 -0.04 3.84; C7 1.26 0.67 4.31; H8 2.14 0.18 3.88; H9 1.22 1.71 3.98; H10 1.31 0.62 5.41; C11 0.06 -1.46 4.27; H12 0.96 -1.95 3.85; H13 -0.83 -1.98 3.88; H14 0.09 -1.52 5.37; H15 -0.02 1.90 1.75; Ru(s) 0.00 1.68 0.06; Ru(s) 1.44 -0.81 0.02; Ru(s) -1.45 -0.81 0.02"}, "run_times": ["a search for a fragment's poses with the learned potential PET-MAD (79 atoms): 349 s on 16 vCPUs (AMD EPYC).", "relaxations with a learned potential, and not DFT (79 atoms): 25 s on one shared H100.", "rev-vdW-DF2 relaxation of a slab, 4 runs (64 to 79 atoms): 29 to 630 s each on 16 vCPUs (AMD EPYC, Intel Xeon).", "rev-vdW-DF2 single point on a slab, with a search for lower electronic states, 3 runs (64 to 79 atoms): 18 to 521 s each on 16 vCPUs (AMD EPYC, Intel Xeon).", "r²SCAN+rVV10 single point on a slab, with a search for lower electronic states, 2 runs (64 to 79 atoms): 115 to 178 s each on 16 vCPUs (AMD EPYC).", "optB88-vdW single point on a slab, with a search for lower electronic states, 2 runs (64 to 79 atoms): 35 to 83 s each on 16 vCPUs (AMD EPYC, Intel Xeon).", "RPBE single point on a slab, with a search for lower electronic states, 2 runs (64 to 79 atoms): 31 to 68 s each on 16 vCPUs (AMD EPYC, Intel Xeon).", "rev-vdW-DF2 force constants of an adsorbate by finite differences in the DFT code, 3 runs (79 atoms): 475 to 1,136 s each on 16 vCPUs (AMD EPYC, Intel Xeon)."]}